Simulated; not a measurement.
{"formula": "Na3Li2I3Br2", "space_group": "I4/mmm", "property": "band gap", "method": {"name": "HSE06, without phonons or spin–orbit coupling, but for the values that name the coupling", "program": "dft"}, "notes": ["The change that spin–orbit coupling makes to the gap is from HSE06 made self-consistent with it."], "values": {"band_gap_eV": 4.73, "gap_type": "direct", "valence_top_at": "Γ", "conduction_bottom_at": "Γ", "least_direct_gap_eV": 4.73, "band_gap_with_spin_orbit_eV": 4.37, "least_direct_gap_with_spin_orbit_eV": 4.37}, "structure": {"cell": {"a": 4.538, "c": 28.734}, "sites": [["Na", "2a", 0, 0, 0], ["Na", "4e", 0, 0, 0.392], ["Li", "4d", 0, 0.5, 0.25], ["I", "2b", 0, 0, 0.5], ["I", "4e", 0, 0, 0.1137], ["Br", "4e", 0, 0, 0.2884]], "relaxed_in": "r²SCAN+rVV10", "starting_structure": "a calculated one from the Alexandria database"}, "ground_state": {"method": "r²SCAN+rVV10", "program": "dft", "energy_above_hull_meV_per_atom": 37, "band_gap_eV": 4.34, "band_gap_with_spin_orbit_eV": 4.02, "magnetic_order": "none"}, "notes_on_the_results": {"on_the_method": {"known_error": "In our tests on ten ionic halides to which it gave 4 to 6 eV, HSE06 was 1.1 to 2.6 eV narrower than the measured band gap."}}, "run_times": {"this_property": ["HSE06 single point with band energies (10 atoms, 25 k-points, bands at 4 k-points): 15 s on 16 vCPUs (Intel Xeon).", "HSE06 single point (10 atoms, 25 k-points): 9 s on 16 vCPUs (AMD EPYC).", "HSE06+SOC single point (10 atoms, 25 k-points): 29 s on 16 vCPUs (Intel Xeon).", "Together these used 14 vCPU-minutes."]}}